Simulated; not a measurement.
{"formula": "BaZnZr2N4", "space_group": "Cmcm", "property": "band gap", "method": {"name": "HSE06, without phonons or spin–orbit coupling, but for the values that name the coupling", "program": "dft", "known_error": "In our tests on 150 semiconductors to which it gave 1 to 4 eV, HSE06 missed the measured gap by 0.3 eV on average, and was up to about 1 eV too narrow in ionic ones."}, "notes": ["HSE06's band edges were sought on its k-mesh, at points where the ground state's bands lie at or near their edges, and where its own levels pointed to a narrower gap. So a place that symmetry doesn't fix is usually taken from those bands, and is only rough.", "Coordinates of k are in the reciprocal axes of the conventional cell."], "values": {"band_gap_eV": 1.49, "gap_type": "indirect", "valence_top_at": "Γ", "conduction_bottom_at": "zone-boundary point k = (0, 1, 0)", "least_direct_gap_eV": 1.6, "least_direct_gap_at": "near k = (0, 1, 0.22)", "band_gap_with_spin_orbit_eV": 1.49}, "structure": {"cell": {"a": 3.38, "b": 11.412, "c": 11.536}, "sites": [["Ba", "4c", 0, 0.0986, 0.25], ["Zn", "4c", 0, 0.83, 0.25], ["Zr", "8f", 0, 0.3644, 0.0499], ["N", "4a", 0, 0, 0], ["N", "4c", 0, 0.4189, 0.25], ["N", "8f", 0, 0.2556, 0.5994]], "relaxed_in": "r²SCAN", "starting_structure": "a calculated one from the Alexandria database"}, "ground_state": {"method": "r²SCAN", "program": "dft", "energy_above_hull_meV_per_atom": 0, "band_gap_eV": 0.89, "magnetic_order": "none"}, "notes_on_the_results": {"notes": ["Spin–orbit coupling doesn't change the gap in r²SCAN on this structure, and so is taken not to change HSE06's."]}, "run_times": {"this_property": ["HSE06 single point with band energies (16 atoms, 96 k-points, bands at 2 k-points): 30 s on 16 vCPUs (AMD EPYC).", "r²SCAN+SOC single point with band energies (16 atoms, 80 k-points, with a search for the band edges over many further k-points): 28 s on 16 vCPUs (AMD EPYC).", "Together these used 15 vCPU-minutes.", "Of these, the runs added for a study of the band edges with spin–orbit coupling (methods run: r²SCAN+SOC) used 7.5 vCPU-minutes.", "A calculation may also rest on runs that weren't added for it."]}}